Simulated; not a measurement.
{"material": "amorphous SiO₂/largely crystalline HfO₂ with an oxide layer of 75% Ce and 25% Eu", "family": "dipole layers between amorphous silica and largely crystalline hafnia", "design": {"dopant": "Eu", "codopant": "Ce", "share": 75}, "added_cations_1e14_per_cm2": {"Ce": 5.44, "Eu": 1.81}, "method": "Learned potentials made this structure. NEP89 quenched the two films, and PET-MAD relaxed them, and then, with every mass set to 25 u, melted the middle of the stack at 5000 K, held it at 3200 K for 4.5 ps, cooled it to 1400 K in 9 ps and then to 100 K, and relaxed it. r²SCAN in VASP at 420 eV (PAW, Γ point, dipole correction) then relaxed it for up to 12 steps, towards 0.12 eV/Å. Atoms tagged 0 stayed where the potentials put them, and those tagged 2 moved as one body. A threshold shift is the vacuum step of a blank, which is the same stack with a layer of HfO₂, less this stack's. The learned potential is poor for open 4f shells, so it melted Y in place of Eu, and only the DFT relaxation tells the two apart. There Eu is trivalent, with its 4f electrons held in the core, so their levels are left out of the gap. Our DFT code has no PAW file of Eu, Gd or Yb with 4f in the core, so VASP calculated these cells. The undoped ones are our DFT code's.", "check_against_measurements": "This method missed its check: for six elements, differences between mean shifts were 0.32 V off, where 0.25 was allowed and predicting no change gives 0.44. That supports a large change's direction, and not its size. The other quantities are unchecked. No measured shift was compared for Ce. No measured shift was compared for Eu.", "limits": "There is no silicon channel, gate metal or fixed charge, and the layer was put at the interface by hand. The potentials have no explicit long-range electrostatics. PET-MAD's energies favour large dipoles more than r²SCAN's do, so it probably exaggerates differences between layers. The slab's free faces can set its gap. The melt's height is fixed by an assumed volume for each oxide, which the added thickness mostly repeats.", "note": "This is one small glass. Its step scatters from glass to glass by 0.6 to 1.2 V, depending on the layer, so only the mean of many is a prediction. A state's shares are of its weight inside VASP's PAW spheres, and another division would give other shares.", "zero_of_the_shifts": "The blank only adds HfO₂ to HfO₂, which should shift nothing, yet its vacuum step lies 0.26 ± 0.05 V from that of the stack with no layer, for an unknown cause. So the zero of these shifts is unsure by about that much, and those from the blank were mostly more negative than the measured ones.", "threshold_shift_of_all_cells_V": {"mean": -0.483, "standard_error": 0.062, "cells": 123, "mean_from_the_stack_with_no_layer": -0.203}, "r2SCAN": {"vacuum_step_hafnia_less_silica_eV": -0.864, "slab_gap_eV": 1.559, "highest_filled_state_shares": {"O": 0.94, "Si": 0.01, "Hf": 0.01, "Ce": 0.02, "Eu": 0.02}, "lowest_empty_state_shares": {"O": 0.02, "Si": 0.0, "Hf": 0.0, "Ce": 0.98, "Eu": 0.0}, "threshold_shift_V": -0.629, "largest_force_left_eV_per_angstrom": 0.143, "dopants": {"Ce": {"effective_coordination_number": 5.16, "oxygen_bond_angstrom": 2.248, "share_of_its_oxygens_on_Si": 0.38, "share_of_its_oxygens_on_Hf": 0.5}, "Eu": {"effective_coordination_number": 6.33, "oxygen_bond_angstrom": 2.337, "share_of_its_oxygens_on_Si": 0.5, "share_of_its_oxygens_on_Hf": 0.43}}, "Si_O_Si_bridges": 42, "oxygens_on_one_Si": 12, "O_O_bonds": 0}, "HSE06_on_that_structure": {"slab_gap_eV": 3.032}, "structure_from_the_learned_potentials": {"cell_angstrom": [10.5, 10.5, 29.0], "elements": "O Si Si O O Si Si O O Si O O Si O O O O O Si O O O O O O O O O Si O O Si O O O Si Si O O O Si O O O Si O O Si O O Si Si Si O Si O O O O Si O O Si Si Si O Si Si O O O O Hf Hf O Hf Hf O O O Hf Hf O O O O O O O O O O Hf O O O Hf Hf Hf O O O O O O Hf O Hf O O O O O O O O O Hf Hf Hf O O O Hf O O O Hf O O Hf Hf Hf O O Hf O O Hf O O Hf O Hf O Ce O O O Eu O O O O O O Ce Ce Ce Eu O O Ce O Ce O O", "tags": "10001011111010010011000010101010111011110000100001011100011010100010011012111211221212221212222112122111222112121122222121111112121121222211112211111111111111111111111", "positions_angstrom": [[0.614, 8.228, 9.893], [2.773, 7.508, 5.951], [5.548, 6.995, 6.755], [3.584, 1.217, 7.696], [2.33, 1.708, 9.876], [3.217, 6.475, 8.461], [10.223, 4.521, 10.348], [4.052, 10.245, 9.931], [0.046, 0.189, 9.784], [4.657, 7.64, 13.329], [7.597, 2.652, 9.006], [2.497, 7.604, 7.55], [4.567, 9.957, 11.468], [8.548, 8.969, 5.793], [0.393, 4.509, 6.529], [0.386, 9.941, 14.15], [6.854, 7.806, 7.267], [10.115, 5.268, 8.892], [3.748, 1.22, 9.298], [8.502, 0.212, 12.449], [9.142, 8.653, 8.363], [6.147, 5.694, 5.993], [2.276, 0.732, 5.563], [8.913, 0.657, 7.33], [0.158, 2.94, 10.259], [10.33, 0.14, 5.186], [6.044, 0.03, 11.56], [8.212, 4.478, 7.237], [7.911, 7.666, 13.934], [4.796, 1.503, 5.413], [8.848, 4.532, 11.164], [2.027, 4.667, 6.483], [2.837, 6.785, 9.997], [8.676, 7.872, 12.556], [4.952, 2.232, 9.708], [0.05, 9.358, 8.783], [6.096, 3.304, 9.285], [3.916, 6.217, 13.491], [4.594, 8.38, 11.874], [0.782, 5.554, 11.021], [6.69, 4.342, 6.694], [7.545, 0.778, 5.069], [4.416, 7.71, 5.799], [2.776, 3.269, 6.073], [7.458, 0.73, 11.351], [5.593, 3.934, 7.836], [2.401, 5.958, 5.515], [9.656, 5.201, 7.345], [9.346, 6.672, 6.734], [7.371, 2.309, 11.699], [8.824, 0.057, 5.798], [0.874, 1.491, 10.53], [10.05, 9.239, 15.407], [6.203, 7.771, 13.953], [1.202, 10.078, 5.891], [2.55, 5.073, 7.971], [4.798, 6.534, 8.115], [9.001, 2.774, 15.053], [0.924, 0.969, 12.042], [6.364, 1.635, 5.826], [6.326, 4.33, 10.52], [6.475, 1.238, 7.409], [7.433, 3.946, 11.708], [3.366, 1.736, 6.18], [7.773, 1.135, 8.392], [0.888, 9.844, 7.481], [1.438, 7.04, 10.809], [8.456, 7.984, 7.059], [6.737, 3.186, 5.581], [1.431, 7.718, 12.27], [7.814, 0.301, 9.776], [1.851, 8.677, 5.297], [4.568, 3.07, 19.788], [4.593, 2.12, 23.505], [9.864, 7.246, 20.03], [8.133, 2.987, 19.885], [1.111, 8.396, 19.798], [2.842, 0.972, 23.929], [3.703, 8.529, 14.381], [6.324, 1.976, 20.144], [2.84, 10.038, 22.401], [6.345, 10.036, 22.4], [8.084, 9.694, 18.466], [4.593, 3.373, 21.923], [4.489, 4.484, 18.336], [6.345, 8.664, 23.87], [9.843, 8.663, 23.881], [8.104, 8.625, 21.918], [1.016, 9.728, 18.325], [2.84, 6.225, 23.93], [6.294, 9.784, 20.3], [4.593, 0.649, 22.114], [9.84, 4.783, 22.406], [8.092, 5.901, 22.11], [6.344, 0.972, 23.928], [5.914, 0.081, 14.27], [8.094, 8.273, 19.842], [4.592, 7.371, 23.502], [6.195, 5.869, 18.473], [1.084, 8.625, 21.918], [8.095, 3.375, 21.921], [0.402, 7.88, 15.628], [4.766, 9.737, 18.206], [0.767, 4.959, 14.555], [1.092, 0.652, 22.112], [2.839, 4.784, 22.408], [4.591, 5.898, 22.115], [1.095, 3.061, 19.753], [7.198, 4.443, 13.2], [6.344, 3.413, 23.876], [2.89, 9.753, 20.234], [8.095, 0.652, 22.109], [8.12, 1.81, 18.264], [9.862, 9.758, 20.285], [1.091, 3.374, 21.926], [2.838, 8.664, 23.869], [6.342, 6.223, 23.928], [8.095, 2.119, 23.503], [6.342, 4.785, 22.405], [9.933, 5.828, 18.478], [4.594, 8.624, 21.918], [2.808, 4.543, 20.244], [4.562, 7.051, 18.106], [7.785, 4.485, 15.183], [6.534, 4.503, 20.0], [9.684, 4.496, 20.048], [6.218, 2.876, 15.215], [8.094, 7.371, 23.501], [6.274, 7.269, 20.026], [9.838, 3.411, 23.879], [9.825, 0.421, 18.497], [6.434, 0.548, 18.626], [1.089, 7.372, 23.502], [9.336, 4.696, 16.851], [9.839, 6.219, 23.93], [9.843, 10.033, 22.403], [9.842, 0.968, 23.931], [1.09, 5.9, 22.114], [4.563, 8.429, 19.792], [4.781, 1.939, 18.034], [2.892, 5.309, 16.357], [2.812, 5.812, 18.496], [2.842, 3.414, 23.881], [1.092, 2.118, 23.508], [1.099, 6.958, 18.219], [0.6, 3.514, 16.088], [0.875, 1.882, 17.973], [3.301, 0.1, 16.014], [9.899, 1.927, 20.088], [2.814, 0.507, 18.231], [8.064, 6.698, 18.318], [1.139, 4.443, 18.25], [6.637, 0.28, 16.592], [6.375, 5.03, 16.595], [2.464, 2.571, 15.237], [9.77, 10.478, 16.424], [2.354, 0.605, 14.082], [7.675, 1.022, 14.782], [1.948, 6.63, 14.564], [10.206, 9.363, 12.094], [3.614, 0.284, 12.487], [8.261, 6.353, 14.776], [4.539, 3.616, 16.171], [8.459, 8.956, 14.9], [5.138, 9.45, 15.868], [2.829, 2.022, 19.869], [2.868, 7.242, 19.99]]}, "structure_after_r2SCAN": {"cell_angstrom": [10.5, 10.5, 29.0], "elements": "O Si Si O O Si Si O O Si O O Si O O O O O Si O O O O O O O O O Si O O Si O O O Si Si O O O Si O O O Si O O Si O O Si Si Si O Si O O O O Si O O Si Si Si O Si Si O O O O Hf Hf O Hf Hf O O O Hf Hf O O O O O O O O O O Hf O O O Hf Hf Hf O O O O O O Hf O Hf O O O O O O O O O Hf Hf Hf O O O Hf O O O Hf O O Hf Hf Hf O O Hf O O Hf O O Hf O Hf O Ce O O O Eu O O O O O O Ce Ce Ce Eu O O Ce O Ce O O", "tags": "10001011111010010011000010101010111011110000100001011100011010100010011012111211221212221212222112122111222112121122222121111112121121222211112211111111111111111111111", "positions_angstrom": [[0.625, 8.209, 9.863], [2.773, 7.508, 5.951], [5.548, 6.995, 6.755], [3.584, 1.217, 7.696], [2.358, 1.695, 9.877], [3.217, 6.475, 8.461], [10.206, 4.518, 10.33], [4.046, 10.181, 9.832], [0.081, 0.188, 9.787], [4.702, 7.475, 13.153], [7.591, 2.65, 9.004], [2.497, 7.604, 7.55], [4.565, 9.853, 11.36], [8.548, 8.969, 5.793], [0.393, 4.509, 6.529], [0.435, 9.945, 14.0], [6.854, 7.806, 7.267], [10.115, 5.268, 8.892], [3.762, 1.189, 9.282], [8.485, 0.266, 12.405], [9.142, 8.653, 8.363], [6.147, 5.694, 5.993], [2.276, 0.732, 5.563], [8.913, 0.657, 7.33], [0.168, 2.958, 10.148], [10.33, 0.14, 5.186], [6.038, -0.059, 11.432], [8.212, 4.478, 7.237], [7.934, 7.648, 13.705], [4.796, 1.503, 5.413], [8.831, 4.453, 11.141], [2.027, 4.667, 6.483], [2.833, 6.754, 9.996], [8.634, 7.844, 12.286], [4.966, 2.194, 9.706], [0.05, 9.358, 8.783], [6.08, 3.289, 9.267], [3.955, 6.056, 13.255], [4.604, 8.273, 11.728], [0.753, 5.549, 11.029], [6.69, 4.342, 6.694], [7.545, 0.778, 5.069], [4.416, 7.71, 5.799], [2.776, 3.269, 6.073], [7.408, 0.729, 11.315], [5.593, 3.934, 7.836], [2.401, 5.958, 5.515], [9.656, 5.201, 7.345], [9.346, 6.672, 6.734], [7.25, 2.302, 11.682], [8.824, 0.057, 5.798], [0.882, 1.538, 10.476], [10.03, 9.271, 15.222], [6.246, 7.696, 13.741], [1.202, 10.078, 5.891], [2.55, 5.073, 7.971], [4.798, 6.534, 8.115], [9.074, 2.884, 14.815], [0.889, 1.123, 12.022], [6.364, 1.635, 5.826], [6.295, 4.355, 10.467], [6.475, 1.238, 7.409], [7.375, 3.946, 11.653], [3.366, 1.736, 6.18], [7.773, 1.135, 8.392], [0.888, 9.844, 7.481], [1.434, 7.015, 10.783], [8.456, 7.984, 7.059], [6.737, 3.186, 5.581], [1.457, 7.719, 12.232], [7.858, 0.303, 9.767], [1.851, 8.677, 5.297], [4.554, 3.16, 19.477], [4.572, 2.211, 23.169], [9.845, 7.35, 19.722], [8.111, 3.084, 19.574], [1.093, 8.492, 19.487], [2.821, 1.062, 23.593], [3.768, 8.305, 14.262], [6.307, 2.077, 19.819], [2.819, 10.128, 22.065], [6.324, 10.127, 22.064], [8.066, 9.788, 18.187], [4.572, 3.464, 21.587], [4.488, 4.592, 18.057], [6.324, 8.754, 23.534], [9.822, 8.753, 23.545], [8.083, 8.716, 21.582], [0.946, 9.811, 18.004], [2.82, 6.315, 23.594], [6.265, 9.881, 19.979], [4.572, 0.739, 21.778], [9.819, 4.873, 22.07], [8.071, 5.992, 21.774], [6.323, 1.062, 23.592], [5.94, 0.105, 14.034], [8.068, 8.358, 19.54], [4.571, 7.461, 23.166], [6.174, 5.986, 18.204], [1.064, 8.715, 21.582], [8.074, 3.466, 21.585], [0.35, 7.919, 15.504], [4.769, 9.824, 17.887], [0.753, 5.02, 14.401], [1.071, 0.742, 21.776], [2.818, 4.875, 22.072], [4.57, 5.989, 21.779], [1.062, 3.167, 19.459], [7.109, 4.491, 13.114], [6.323, 3.503, 23.54], [2.862, 9.846, 19.892], [8.074, 0.742, 21.774], [8.097, 1.893, 17.958], [9.845, 9.852, 19.974], [1.07, 3.464, 21.59], [2.817, 8.754, 23.534], [6.321, 6.314, 23.592], [8.074, 2.209, 23.167], [6.321, 4.876, 22.069], [9.913, 5.94, 18.212], [4.573, 8.714, 21.582], [2.783, 4.64, 19.932], [4.541, 7.151, 17.822], [7.809, 4.553, 15.046], [6.528, 4.596, 19.684], [9.677, 4.592, 19.756], [6.32, 2.921, 15.132], [8.073, 7.461, 23.165], [6.244, 7.37, 19.725], [9.817, 3.501, 23.543], [9.778, 0.511, 18.233], [6.411, 0.637, 18.329], [1.068, 7.462, 23.166], [9.239, 4.728, 16.688], [9.818, 6.31, 23.594], [9.822, 10.123, 22.067], [9.821, 1.058, 23.595], [1.069, 5.99, 21.778], [4.539, 8.533, 19.48], [4.784, 2.056, 17.702], [2.93, 5.428, 16.116], [2.804, 5.914, 18.242], [2.821, 3.504, 23.545], [1.071, 2.208, 23.172], [1.101, 7.035, 17.956], [0.533, 3.55, 15.888], [0.797, 1.986, 17.665], [3.271, 0.073, 15.643], [9.869, 2.027, 19.78], [2.784, 0.599, 17.873], [8.04, 6.8, 18.035], [1.114, 4.542, 17.952], [6.664, 0.308, 16.335], [6.308, 5.215, 16.291], [2.514, 2.644, 15.091], [9.687, 10.58, 16.138], [2.29, 0.768, 13.873], [7.726, 1.099, 14.623], [1.972, 6.683, 14.404], [10.18, 9.368, 11.962], [3.584, 0.159, 12.363], [8.361, 6.365, 14.555], [4.546, 3.762, 15.905], [8.476, 8.962, 14.634], [5.181, 9.455, 15.579], [2.804, 2.153, 19.515], [2.857, 7.346, 19.701]]}, "run_times": ["melt and quench of 2 cells with the learned potential PET-MAD, 64 runs (167 atoms): 2,068 to 5,262 s each on 4 vCPUs (AMD EPYC, Intel Xeon).", "r²SCAN relaxation in VASP, 128 runs (167 atoms): 1,281 to 13,931 s each on 16 vCPUs (AMD EPYC, Intel Xeon).", "HSE06 single point in VASP, 4 runs (167 atoms): 1,666 to 3,541 s each on 16 vCPUs (AMD EPYC, Intel Xeon)."]}